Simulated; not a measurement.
{"defect": "interstitial H", "place": "2.7 Å into the amorphous SiO₂ from interface 3, the second interface of SiO₂ with ZrO₂", "stack": "ZrO₂/SiO₂ on Si(001)", "series": ["interstitial H in a stack of ZrO₂/SiO₂ on Si(001), by its depth at interface 3, the second interface of SiO₂ with ZrO₂"], "model": "The clean cell has 289 atoms and is 10.9 × 10.9 Å in the plane. It repeats 16 Å of Si, 6 Å of amorphous SiO₂, 10 Å of amorphous ZrO₂ and 6 Å of amorphous SiO₂, with no vacuum. The cell is a periodic stack of 16 Å of Si(001), at its own r²SCAN lattice in the plane, and 10 Å of amorphous ZrO₂, of about 5.5 g/cm³, with 6 Å of amorphous SiO₂ between them on each side. The channel's two faces have 24 Si–O and 4 Si–H bonds, and 2 Si–Si between their own atoms. The film has just enough oxygen to close every shell. The learned potentials NEP89 and PET-MAD melted the film and cooled it over about 160 ps, with restraints that kept the faces' chosen bonds, the layers and a small dipole, and kept it from crystallising. It was chosen from several such quenches for a clean gap and a weak field in the channel, in r²SCAN, as HfO₂/SiO₂ on Si(001), whose elements were then changed. r²SCAN made and undid 12 defects in it, to let it settle, and relaxed its atoms and its period. A real interface has many local structures, and this is only one model.", "method": "Plane-wave PAW DFT in our DFT code, with waves that fade out about a cutoff of 510 eV and end at 561, the one k-point (¼, ¼, ¼) and 0.01 eV of Gaussian smearing. The meta-GGA r²SCAN and the screened hybrid HSE06 each relaxed all the atoms, at a fixed lattice. The learned potential PET-MAD, which knows no charge, relaxed 70 starts near this site and proposed 25 forms. Rough neutral single points, and then the relaxed states' orbitals, suggested which charges could be stable with the Fermi level between about -1.6 and 2.7 eV on HSE06's scale below. No charge past ±4 was tried, nor past ±2 in a cell that differs from the clean one only by an O atom or an added H. r²SCAN relaxed the likeliest forms, and some that were built by rule, with the charge +1, 0 or −1. In each charge that it held, it also relaxed any new form among the lowest two that another learned potential found from those forms and 32 or more distortions. That search had two rounds, whose starts and forms are counted together, repeats included. The second had more and other distortions, and handed up to twice as many forms to r²SCAN. HSE06 relaxed the lowest of them and further starts, with the charge +1 or −1. Each charge's lowest state was then solved again, in every functional, with a free spin and a search for lower electronic states. A charge counts only if it stays at the defect. Its periodic images are removed by this study's own solution of Komsa and Pasquarello's model, with a Gaussian charge and a fitted dipole between layers of calculated permittivity, lined up at the far atoms. As a check, HSE06 relaxed each state again in a cell of twice the area, without that search. A layer's band edges are calculated apart, in the same functional on a k-mesh, and lined up by the potential at its inner atoms. They are the bulk material's, and lack a thin layer's confinement, though a monolayer's are those of the lone sheet. A crystal's have r²SCAN's shift from spin–orbit coupling, which nothing else has, and a glass's lie in the tails of its bands. No energy has vibrations or temperature.", "known_errors": "Against 10 measured levels of dangling bonds at Si and SiC under SiO₂, HSE06 was 0.58 eV off on average (28% of the gap). That failed our check, as it did no better between like cases than predicting no change. On Si its +1/0 levels were on average 0.31 eV too low (28%), and its 0/−1 levels 0.13 eV too high (12%). On SiC those of a C adatom over a second-layer C, which may not be the measured centre, were 2.01 eV too high (62%). Against 46 measured levels of main-group defects in bulk crystals, placed in the middle of such stacks' channels, HSE06 gave a value for 43, and was 0.13 eV off on average (7% of the gap). That missed our marks, but beat predicting no change between like cases. Against 24 measured levels of transition metals placed likewise, HSE06 was 0.18 eV off on average (13% of the gap). That passed our check. Against 9 measured levels in insulators, which are less surely assigned, HSE06 gave a value for 7, and was 0.54 eV off on average (8% of the insulator's calculated gap), mostly too low. That missed our marks, but beat predicting no change between like cases. Against 36 measured valence offsets at insulators, HSE06 was 0.73 eV off on average (36% of their size), mostly too low. That missed our marks, but beat predicting no change between like cases. HSE06's isotropic hyperfine couplings were a median of 22% from 9 measured ones. That missed our marks, but beat predicting no change between like cases. This stack's HSE06 barrier for holes from Si into amorphous SiO₂, as a mean over its interfaces, is 0.61 eV (14%) under the median of 4 laboratories' measurements. This stack's HSE06 barrier for electrons from the valence edge of Si into amorphous SiO₂, as a mean over its interfaces, is 0.63 eV (15%) under the median of 2 laboratories' measurements. A 4×4 k-mesh moved r²SCAN's formation energies of seven defects by up to 0.03 eV (about 1%) in a stack on Si that is 12 Å wide, and a Si vacancy's by 0.18 eV (about 5%) in one of 11 Å. The search for forms had one round unless the method says two, and it can miss a lower one, above all in a glass. After one round, a harder search put some charge over 0.1 eV lower in r²SCAN in 18 of 70 random defects, by 0.55 eV on average (19% of those formation energies) and up to 1.3. After two, a third round did so in 8 of 50 others, by 0.47 eV on average (23% of those formation energies) and up to 1.0. A state with fewer than two unpaired electrons had our DFT code's light search for lower electronic states, and its standard one lowered none of 180 such states. In 139 defects, VASP's r²SCAN levels on the same structures differed by 0.02 eV on average (0.8% of the first layer's HSE06 gap).", "notes": ["In charge −1 the atoms ended in different forms in HSE06 and r²SCAN, so part of their difference is one of structure.", "The defect may have further levels in its own layer's wider gap, since a charge whose orbital lies in the bands of Si can't be kept on it here."], "conventions": "Edges, levels and orbitals count from each functional's own valence edge of Si, where that layer comes nearest to the defect. A formation energy has the Fermi level there, and exchanges atoms with H₂ molecules. Atoms keep their numbers in the clean stack. The near atoms' places count from the defect's centre, with z across the layers. Each is at its periodic image nearest that, so a bond may cross the cell's edge. An IAO charge is an atom's charge in our DFT code's intrinsic atomic orbitals. A distortion includes any shift of whole layers against each other, which so small a cell can exaggerate.", "band_edges_eV": {"HSE06": {"Si": {"valence": 0.0, "conduction": 1.13}, "amorphous ZrO₂": {"valence": -3.3, "conduction": 1.77}, "amorphous SiO₂": {"valence": -3.81, "conduction": 3.66}}, "HISS": {"Si": {"valence": 0.0, "conduction": 1.41}, "amorphous ZrO₂": {"valence": -3.71, "conduction": 2.15}, "amorphous SiO₂": {"valence": -4.33, "conduction": 4.21}}, "TASK": {"Si": {"valence": 0.0, "conduction": 1.0}, "amorphous ZrO₂": {"valence": -3.06, "conduction": 1.61}, "amorphous SiO₂": {"valence": -3.59, "conduction": 4.91}}, "r²SCAN": {"Si": {"valence": 0.0, "conduction": 0.76}, "amorphous ZrO₂": {"valence": -2.84, "conduction": 1.16}, "amorphous SiO₂": {"valence": -3.22, "conduction": 3.14}}, "G₀W₀ from HSE06, in the bulk crystal, on HSE06's scale, with no like correction to the defect's levels": {"known_error": "G₀W₀'s edges aren't shown to be better than the hybrids'. It has no vertex terms or vibrations, its gap of Si is 1.41 eV, or 26% over the 1.12 measured at room temperature, and a start from r²SCAN made seven crystals' gaps 6 to 15% narrower.", "Si": {"valence": -0.55, "conduction": 0.86}}}, "lowest held charges as the Fermi level rises through the gap of Si": {"HSE06": ["+1", "−1"], "HISS": ["+1", "−1"], "TASK": ["+1", "−1"], "r²SCAN": ["+1", "−1"]}, "charge_transition_levels": [{"charges": "+1/−1", "eV": {"HSE06": 0.74, "HISS": 0.94, "TASK": 0.4, "r²SCAN": 0.41}, "against Si": {"in the gap": ["HSE06", "HISS", "TASK", "r²SCAN"]}, "in_HSE06": {"both_charges_can_be_the_lowest": true, "mass_weighted_distortion_angstrom_root_u": 10.8, "note": "The two charges differ in their bonds, so the distortion and any relaxation energy include that rebonding, which may have a barrier.", "from the edges of Si, eV": {"over_valence": 0.74, "under_conduction": 0.39}, "from the edges of amorphous ZrO₂, eV": {"over_valence": 4.04, "under_conduction": 1.03}, "from the edges of amorphous SiO₂, eV": {"over_valence": 4.55, "under_conduction": 2.92}, "eV in a cell of twice the area": 0.73}}], "charge_states": [{"charge": "+1", "formation_energy_eV": {"HSE06": -0.15, "HISS": -0.33, "r²SCAN": 0.2}, "in_HSE06": {"net_spin_moment_mu_B": 0, "atoms": [{"atom": "H290", "bonds_angstrom": {"O157": 0.975}, "iao_charge": 0.4}], "new_bonds_angstrom": {"O157–H290": 0.97}, "largest_move_of_a_host_atom_angstrom": {"within 5 Å": 0.18, "beyond": 0.07}, "included_correction_for_periodic_images_eV": -0.01, "near_atoms_angstrom": {"H290": [0.0, 0.0, 0.0], "O157": [-0.36, 0.79, -0.44], "O194": [0.55, -1.72, 0.39], "Si203": [-0.41, 2.16, 0.56], "O113": [-0.02, 1.53, 1.99], "Si243": [-0.93, -2.46, 0.53], "O276": [-2.24, -1.51, 0.18], "Si228": [2.24, -1.59, 0.45], "Zr278": [-0.32, 0.86, -2.66], "O209": [2.54, -1.06, -1.08], "O235": [0.65, -0.97, -2.89], "O112": [2.55, -0.59, 1.69], "O145": [1.85, 1.57, -1.98], "O155": [0.56, 3.25, -0.12], "O180": [-1.94, 2.59, 0.71], "Si181": [1.96, -1.77, -2.44], "O186": [-2.47, 1.44, -2.33]}}, "change of HSE06's formation energy in a cell of twice the area, eV": 0.02, "higher_forms_without_the_electronic_search": {"r²SCAN": [{"eV_higher": 0.38, "net_spin_moment_mu_B": 0, "new_bonds_angstrom": {"O145–H290": 0.98}}]}}, {"charge": "−1", "formation_energy_eV": {"HSE06": 1.33, "HISS": 1.55, "r²SCAN": 1.03}, "in_HSE06": {"net_spin_moment_mu_B": 0, "atoms": [{"atom": "H290", "bonds_angstrom": {"Si198": 1.451}, "iao_charge": -0.16}, {"atom": "O145", "bonds_angstrom": {"Zr266": 1.92, "Zr278": 1.997}, "bond_angles_degrees": [102.6], "iao_charge": -0.71, "iao_charge_in_the_clean_stack": -0.88}, {"atom": "Si198", "bonds_angstrom": {"H290": 1.451, "O280": 1.609, "O223": 1.622, "O192": 1.702}, "bond_angles_degrees": [103.0, 103.4, 105.8, 106.3, 113.0, 123.5], "iao_charge": 1.51, "iao_charge_in_the_clean_stack": 1.77}], "new_bonds_angstrom": {"Si198–H290": 1.45}, "broken_bonds_angstrom": {"O145–Si198": 2.53}, "largest_move_of_a_host_atom_angstrom": {"within 5 Å": 0.81, "beyond": 0.33}, "included_correction_for_periodic_images_eV": -0.03, "near_atoms_angstrom": {"O157": [-0.47, 0.86, -0.56], "Si203": [-0.24, 2.08, 0.47], "O194": [0.67, -1.99, 0.47], "O113": [0.15, 1.45, 1.94], "O276": [-2.15, -1.65, 0.23], "Zr278": [-0.42, 0.92, -2.56], "Si243": [-0.84, -2.59, 0.54], "Si228": [2.27, -1.65, 0.43], "O209": [2.48, -1.14, -1.11], "H290": [2.71, 1.29, -0.52], "O112": [2.57, -0.64, 1.69], "O235": [0.53, -0.99, -2.94], "O155": [0.8, 3.15, -0.17], "O145": [1.45, 1.63, -2.54], "O180": [-1.6, 2.85, 0.88], "Si181": [1.84, -1.76, -2.47], "O186": [-2.66, 1.51, -2.33], "Zr266": [1.19, 3.48, -2.12], "Si198": [3.76, 1.5, -1.5], "O280": [4.08, 0.47, -2.7], "O192": [3.61, 3.11, -2.03], "O223": [5.12, 1.45, -0.61]}}, "change of HSE06's formation energy in a cell of twice the area, eV": -0.01, "higher_forms_without_the_electronic_search": {"HSE06": [{"eV_higher": 0.05, "net_spin_moment_mu_B": 0, "new_bonds_angstrom": {"Zr266–H290": 1.87}}], "r²SCAN": [{"eV_higher": 0.03, "net_spin_moment_mu_B": 0, "new_bonds_angstrom": {"Si198–H290": 1.45}, "broken_bonds_angstrom": {"O145–Si198": 2.5}}, {"eV_higher": 0.22, "net_spin_moment_mu_B": 0, "new_bonds_angstrom": {"Zr126–O267": 2.41, "Si181–H290": 1.43, "Si198–O209": 1.68}, "broken_bonds_angstrom": {"Zr126–O207": 3.15, "Si181–O209": 3.35}}, {"eV_higher": 0.95, "net_spin_moment_mu_B": 0, "new_bonds_angstrom": {"Zr126–O267": 2.63, "Si228–H290": 1.48}}, {"eV_higher": 1.37, "net_spin_moment_mu_B": 0, "new_bonds_angstrom": {"Si181–H290": 1.74, "Zr278–H290": 2.0}}, {"eV_higher": 1.91, "net_spin_moment_mu_B": 0, "new_bonds_angstrom": {"Zr266–H290": 1.88, "Zr278–H290": 1.96}, "broken_bonds_angstrom": {"O192–Zr266": 2.95}}]}}], "charges_tried_and_not_held": {"r²SCAN": {"0": "a hole lay in the stack's own filled states, wholly or in part"}}, "agreement_of_the_functionals": {"formation_energies_of_one_sign": "1 of 2"}, "run_times": ["r²SCAN relaxation in our DFT code, 19 runs (289 to 290 atoms): 106 to 2,513 s each on 16 vCPUs (AMD EPYC, AMD EPYC 9755, Intel Xeon, Intel Xeon Platinum 8488C).", "search of the defect's forms with the learned potential PET-MAD, 2 runs (290 atoms): 497 to 747 s each on 16 vCPUs (AMD EPYC).", "r²SCAN single point with a search for lower states in our DFT code, 3 runs (289 to 290 atoms): 267 to 450 s each on 16 vCPUs (AMD EPYC, Intel Xeon).", "r²SCAN rough single points on the proposed forms in our DFT code, 7 runs (290 atoms): 36 to 269 s each on 16 vCPUs (AMD EPYC, AMD EPYC 9755, Intel Xeon).", "relaxations with a learned potential, and not DFT, 4 runs (290 atoms): 5 to 23 s each on one shared H100.", "HSE06 relaxation in our DFT code, 4 runs (289 to 290 atoms): 370 to 739 s each on 32 vCPUs (AMD EPYC, AMD EPYC 9755, Intel Xeon).", "HSE06 single point with a search for lower states in our DFT code, 3 runs (289 to 290 atoms): 1,065 to 1,748 s each on 32 vCPUs (AMD EPYC).", "HISS single point with a search for lower states in our DFT code, 2 runs (290 atoms): 78 to 80 s each on one H100.", "HISS single point with a search for lower states in our DFT code (289 atoms): 1,199 s on 32 vCPUs (AMD EPYC).", "TASK single point with a search for lower states in our DFT code, 2 runs (290 atoms): 18 s each on one H100.", "TASK single point with a search for lower states in our DFT code (289 atoms): 371 s on 16 vCPUs (AMD EPYC).", "HSE06 relaxation in our DFT code, 3 runs (578 to 579 atoms): 58 to 63 s each on one H100."]}